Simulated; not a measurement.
{"series": "Responses to fields and strains: Al0.75Sc0.25N with 8 X on cation sites, in a cell of 48 formula units, as a film at -2% strain", "what_changes": "the element X", "about": "These values are gathered from the members' own records, and the series may have further members that aren't given here. A pair of members is compared in the methods that have both. The methods disagree on it if two put it in opposite orders, each by more than any stated margin, and it's otherwise too close to tell if one is within that margin. Signs are counted likewise. A percentage is null where the mean size is within the margin. Agreement between methods doesn't show that they're right.", "quantities": [{"quantity": "the wurtzite phase's static permittivity along c", "methods_and_checks": ["DFT, for one domain at 0 K, from structures that the learned potential PET-MAD proposed. Each functional has its own relaxations. Against measurements, the static permittivity of stress-free cells in r²SCAN+rVV10 had errors of −35 to +15% (9 values) in AlN and its alloys."], "members": [{"member": "Y", "r²SCAN+rVV10": 13.13, "r²SCAN": 13.16, "PBEsol": 13.98, "LDA": 13.77}, {"member": "La", "r²SCAN+rVV10": 15.38, "r²SCAN": 15.54, "PBEsol": 16.26, "LDA": 16.0}, {"member": "Ga", "r²SCAN+rVV10": 11.05, "r²SCAN": 11.1, "PBEsol": 11.7, "LDA": 11.44}], "agreement": {"margin": 0.05, "all methods": {"on_each_member's_sign": {"agree": 3, "disagree": 0}, "on_each_pair's_order": {"agree": 3, "disagree": 0}}, "r²SCAN against r²SCAN+rVV10": {"on_each_member's_sign": {"agree": 3, "disagree": 0}, "on_each_pair's_order": {"agree": 3, "disagree": 0}, "mean_difference": 0.08, "mean_absolute_difference_as_percent_of_the_mean_size": 0.6, "mean_absolute_difference_in_changes_between_members_as_percent_of_their_mean_size": 3.0}, "PBEsol against r²SCAN+rVV10": {"on_each_member's_sign": {"agree": 3, "disagree": 0}, "on_each_pair's_order": {"agree": 3, "disagree": 0}, "mean_difference": 0.793, "mean_absolute_difference_as_percent_of_the_mean_size": 6.0, "mean_absolute_difference_in_changes_between_members_as_percent_of_their_mean_size": 5.3}, "LDA against r²SCAN+rVV10": {"on_each_member's_sign": {"agree": 3, "disagree": 0}, "on_each_pair's_order": {"agree": 3, "disagree": 0}, "mean_difference": 0.55, "mean_absolute_difference_as_percent_of_the_mean_size": 4.2, "mean_absolute_difference_in_changes_between_members_as_percent_of_their_mean_size": 5.8}}}, {"quantity": "the wurtzite phase's e33, in C/m²", "methods_and_checks": ["DFT, for one domain at 0 K, from structures that the learned potential PET-MAD proposed. Each functional has its own relaxations. Against measurements, the constants e of stress-free cells in r²SCAN+rVV10 had errors of −13 to +24% (14 values) in AlN and its alloys."], "members": [{"member": "Y", "r²SCAN+rVV10": 2.0, "r²SCAN": 1.91, "PBEsol": 2.12, "LDA": 2.25}, {"member": "La", "r²SCAN+rVV10": 1.44, "r²SCAN": 1.41, "PBEsol": 1.56, "LDA": 1.62}, {"member": "Ga", "r²SCAN+rVV10": 1.46, "r²SCAN": 1.4, "PBEsol": 1.49, "LDA": 1.58}], "agreement": {"margin": 0.015, "all methods": {"on_each_member's_sign": {"agree": 3, "disagree": 0}, "on_each_pair's_order": {"agree": 2, "disagree": 1}}, "r²SCAN against r²SCAN+rVV10": {"on_each_member's_sign": {"agree": 3, "disagree": 0}, "on_each_pair's_order": {"agree": 2, "disagree": 0, "too_close_to_tell": 1}, "mean_difference": -0.06, "mean_absolute_difference_as_percent_of_the_mean_size": 3.7, "mean_absolute_difference_in_changes_between_members_as_percent_of_their_mean_size": 10.7}, "PBEsol against r²SCAN+rVV10": {"on_each_member's_sign": {"agree": 3, "disagree": 0}, "on_each_pair's_order": {"agree": 2, "disagree": 1}, "mean_difference": 0.09, "mean_absolute_difference_as_percent_of_the_mean_size": 5.5, "mean_absolute_difference_in_changes_between_members_as_percent_of_their_mean_size": 16.1}, "LDA against r²SCAN+rVV10": {"on_each_member's_sign": {"agree": 3, "disagree": 0}, "on_each_pair's_order": {"agree": 2, "disagree": 1}, "mean_difference": 0.183, "mean_absolute_difference_as_percent_of_the_mean_size": 11.2, "mean_absolute_difference_in_changes_between_members_as_percent_of_their_mean_size": 23.2}}}, {"quantity": "the wurtzite phase's d33 with its plane clamped, in pm/V", "methods_and_checks": ["DFT, for one domain at 0 K, from structures that the learned potential PET-MAD proposed. Each functional has its own relaxations. Against measurements, the constants d of stress-free cells in r²SCAN+rVV10 had errors of −22 to +28% (9 values) in AlN and its alloys."], "members": [{"member": "Y", "r²SCAN+rVV10": 8.83, "r²SCAN": 8.38, "PBEsol": 10.29, "LDA": 10.63}, {"member": "La", "r²SCAN+rVV10": 5.75, "r²SCAN": 5.71, "PBEsol": 6.73, "LDA": 6.68}, {"member": "Ga", "r²SCAN+rVV10": 4.69, "r²SCAN": 4.48, "PBEsol": 5.14, "LDA": 5.25}], "agreement": {"margin": 0.05, "all methods": {"on_each_member's_sign": {"agree": 3, "disagree": 0}, "on_each_pair's_order": {"agree": 3, "disagree": 0}}, "r²SCAN against r²SCAN+rVV10": {"on_each_member's_sign": {"agree": 3, "disagree": 0}, "on_each_pair's_order": {"agree": 3, "disagree": 0}, "mean_difference": -0.233, "mean_absolute_difference_as_percent_of_the_mean_size": 3.6, "mean_absolute_difference_in_changes_between_members_as_percent_of_their_mean_size": 9.9}, "PBEsol against r²SCAN+rVV10": {"on_each_member's_sign": {"agree": 3, "disagree": 0}, "on_each_pair's_order": {"agree": 3, "disagree": 0}, "mean_difference": 0.963, "mean_absolute_difference_as_percent_of_the_mean_size": 15.0, "mean_absolute_difference_in_changes_between_members_as_percent_of_their_mean_size": 24.4}, "LDA against r²SCAN+rVV10": {"on_each_member's_sign": {"agree": 3, "disagree": 0}, "on_each_pair's_order": {"agree": 3, "disagree": 0}, "mean_difference": 1.1, "mean_absolute_difference_as_percent_of_the_mean_size": 17.1, "mean_absolute_difference_in_changes_between_members_as_percent_of_their_mean_size": 30.0}}}, {"quantity": "the wurtzite phase's thickness coupling kt², in %", "methods_and_checks": ["DFT, for one domain at 0 K, from structures that the learned potential PET-MAD proposed. Each functional has its own relaxations. Against measurements, the coupling of stress-free cells in r²SCAN+rVV10 had errors of −4 to +94% (7 values) in AlN and its alloys."], "members": [{"member": "Y", "r²SCAN+rVV10": 13.2, "r²SCAN": 12.1, "PBEsol": 15.0, "LDA": 16.4}, {"member": "La", "r²SCAN+rVV10": 5.7, "r²SCAN": 5.5, "PBEsol": 6.8, "LDA": 7.1}, {"member": "Ga", "r²SCAN+rVV10": 6.5, "r²SCAN": 6.0, "PBEsol": 6.9, "LDA": 7.6}], "agreement": {"margin": 0.15, "all methods": {"on_each_member's_sign": {"agree": 3, "disagree": 0}, "on_each_pair's_order": {"agree": 2, "disagree": 0, "too_close_to_tell": 1}}, "r²SCAN against r²SCAN+rVV10": {"on_each_member's_sign": {"agree": 3, "disagree": 0}, "on_each_pair's_order": {"agree": 3, "disagree": 0}, "mean_difference": -0.6, "mean_absolute_difference_as_percent_of_the_mean_size": 7.1, "mean_absolute_difference_in_changes_between_members_as_percent_of_their_mean_size": 12.0}, "PBEsol against r²SCAN+rVV10": {"on_each_member's_sign": {"agree": 3, "disagree": 0}, "on_each_pair's_order": {"agree": 2, "disagree": 0, "too_close_to_tell": 1}, "mean_difference": 1.1, "mean_absolute_difference_as_percent_of_the_mean_size": 13.0, "mean_absolute_difference_in_changes_between_members_as_percent_of_their_mean_size": 18.7}, "LDA against r²SCAN+rVV10": {"on_each_member's_sign": {"agree": 3, "disagree": 0}, "on_each_pair's_order": {"agree": 3, "disagree": 0}, "mean_difference": 1.9, "mean_absolute_difference_as_percent_of_the_mean_size": 22.4, "mean_absolute_difference_in_changes_between_members_as_percent_of_their_mean_size": 28.0}}}, {"quantity": "the wurtzite phase's C33, in GPa", "methods_and_checks": ["DFT, for one domain at 0 K, from structures that the learned potential PET-MAD proposed. Each functional has its own relaxations. Against measurements, the stiffness of stress-free cells in r²SCAN+rVV10 had errors of −16 to +14% (19 values) in AlN and its alloys."], "members": [{"member": "Y", "r²SCAN+rVV10": 227.0, "r²SCAN": 228.0, "PBEsol": 206.0, "LDA": 212.0}, {"member": "La", "r²SCAN+rVV10": 250.0, "r²SCAN": 246.0, "PBEsol": 232.0, "LDA": 243.0}, {"member": "Ga", "r²SCAN+rVV10": 311.0, "r²SCAN": 312.0, "PBEsol": 290.0, "LDA": 301.0}], "agreement": {"margin": 1.5, "all methods": {"on_each_member's_sign": {"agree": 3, "disagree": 0}, "on_each_pair's_order": {"agree": 3, "disagree": 0}}, "r²SCAN against r²SCAN+rVV10": {"on_each_member's_sign": {"agree": 3, "disagree": 0}, "on_each_pair's_order": {"agree": 3, "disagree": 0}, "mean_difference": -0.667, "mean_absolute_difference_as_percent_of_the_mean_size": 0.8, "mean_absolute_difference_in_changes_between_members_as_percent_of_their_mean_size": 6.0}, "PBEsol against r²SCAN+rVV10": {"on_each_member's_sign": {"agree": 3, "disagree": 0}, "on_each_pair's_order": {"agree": 3, "disagree": 0}, "mean_difference": -20.0, "mean_absolute_difference_as_percent_of_the_mean_size": 7.6, "mean_absolute_difference_in_changes_between_members_as_percent_of_their_mean_size": 3.6}, "LDA against r²SCAN+rVV10": {"on_each_member's_sign": {"agree": 3, "disagree": 0}, "on_each_pair's_order": {"agree": 3, "disagree": 0}, "mean_difference": -10.7, "mean_absolute_difference_as_percent_of_the_mean_size": 4.1, "mean_absolute_difference_in_changes_between_members_as_percent_of_their_mean_size": 9.5}}}]}